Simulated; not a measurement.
{"formula": "Ga7AlO12", "space_group": "P-1", "property": "point defect", "of": {"defect": "Ga on Al's site"}, "method": {"name": "HSE06 supercell at one k-point, with the atoms held where r²SCAN left them after a search in PBEsol, and corrected for its size", "program": "VASP 6.6.1, with our DFT code for the band gap and the permittivities, and pydefect 0.10.1 for the correction", "known_error": "This sort of defect wasn't checked systematically, but donors' levels deeper than 0.1 eV were 0.3 eV from measured ones on average, and anion vacancies' 0.5 eV."}, "notes": ["Charges from +2 to −2 were calculated, in a supercell of 120 atoms whose images lie 9.7 Å apart. There, at one mean-value k-point, away from Γ, VASP relaxed 14 defect structures with PBEsol, and then, with r²SCAN, the best at each charge that the defect held. A relaxation stops, often at its first step in the second functional, once it is predicted to gain under 4 meV more in the first or 8 meV in the second, and that gain is counted. One that runs out of steps may have up to 50 meV left. The size correction (after Kumagai and Oba) uses a static permittivity of 9.6 to 12.1 by axis.", "An electron that might trap itself beside it wasn't sought.", "The remaining notes are on the crystal's structure and ground state.", "The gap in r²SCAN is typically 20 to 30% too narrow, by our tests."], "caution": "Some of these results are doubtful; see the notes after them.", "structure": {"cell": {"a": 7.48, "b": 7.593, "c": 8.363, "alpha": 72.73, "beta": 75.3, "gamma": 67.4}, "sites": [["Ga", "2i", 0.0273, 0.291, 0.2881], ["Ga", "2i", 0.0935, 0.0899, 0.7048], ["Ga", "2i", 0.1635, 0.6586, 0.0444], ["Ga", "2i", 0.2259, 0.4576, 0.4614], ["Ga", "2i", 0.2768, 0.0415, 0.0368], ["Ga", "2i", 0.3427, 0.8434, 0.4545], ["Ga", "2i", 0.4102, 0.4113, 0.7969], ["Al", "2i", 0.4709, 0.21, 0.2102], ["O", "2i", 0.0376, 0.3103, 0.5267], ["O", "2i", 0.0516, 0.276, 0.0557], ["O", "2i", 0.1235, 0.8831, 0.618], ["O", "2i", 0.1249, 0.8677, 0.1315], ["O", "2i", 0.197, 0.4721, 0.6954], ["O", "2i", 0.2207, 0.4358, 0.2195], ["O", "2i", 0.2924, 0.0622, 0.2753], ["O", "2i", 0.3099, 0.0189, 0.8047], ["O", "2i", 0.3752, 0.6338, 0.3697], ["O", "2i", 0.3802, 0.6229, 0.878], ["O", "2i", 0.4496, 0.2231, 0.4359], ["O", "2i", 0.4619, 0.1936, 0.9779]], "relaxed_in": "r²SCAN", "starting_structure": "an ordered model of a disordered alloy, made by putting other elements into a structure from the Materials Project or the Crystallography Open Database and relaxing it with the learned potential PET-OMat"}, "values": {"stable_charges": null, "transition_levels": null}, "ground_state": {"method": "r²SCAN", "program": "our DFT code", "energy_above_hull_meV_per_atom": 2, "magnetic_order": "none"}, "notes_on_the_results": {"notes": ["VASP then ran HSE06 on two of the defect's structures and on the perfect cell, with the atoms held. Those are the states that were stable in r²SCAN or might become so, and the hybrid hasn't tested any other charge. The valence-band top is the perfect cell's highest level, moved by r²SCAN's step from its k-point to the true top, and the gap of 4.4 eV is HSE06's by our DFT code.", "Its levels in HSE06 aren't settled, since the study in r²SCAN, with self-interaction taken out, traps a hole on it, and the hybrid binds it less than that study does, and by under 0.6 eV if at all, on a structure from that study.", "Counting from the valence-band top, the study from r²SCAN's energies, in the same gap, has (+1/0) at 0.65 eV. That study's energy at a charge of +1 isn't plain r²SCAN's, whose self-interaction tends to spread a carrier. The trapped hole's energy is taken from its orbital, as calculated in the same structure without that carrier. Not all of that study's levels are settled.", "These further numbers aren't settled. By HSE06's own states, at +1 and 0, (+1/0) lies 0.15 eV above the valence-band top."]}, "run_times": {"this_property": ["Our DFT code, r²SCAN single point (40 atoms, 3×3×3 k-mesh): 16 s on 4 vCPUs (AMD EPYC 9R45).", "Our DFT code, HSE06 single point with band energies (40 atoms, 18 k-points, bands at 1 k-point): 4.1 min on 16 vCPUs (AMD EPYC).", "Our DFT code, r²SCAN single point with band energies (40 atoms, 48 k-points, bands at 4 k-points): 19 s on 16 vCPUs (AMD EPYC).", "Our DFT code, r²SCAN DFPT Γ-point phonons, permittivity and Born charges with their ground state (40 atoms, 3×3×3 k-mesh, further k-points of its own for the field's response): 4.3 min on 16 vCPUs (AMD EPYC).", "pydefect, finite-size charge corrections, 22 runs: 1 to 8 s each on 4 vCPUs, summing to 65 s.", "Its runs, timed or not, include those on the perfect crystal, and the semilocal search for the defect's structures."]}}